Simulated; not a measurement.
{"formula": "Ti2NiOsSb2", "space_group": "I-42d", "property": "orbital make-up of the electronic states", "method": {"name": "r²SCAN, with Löwdin's projections of the states", "program": "our DFT code", "known_error": "In our tests on 61 crystals, our DFT code and VASP agreed within 0.05 eV on a centre and 1 point on a share nine times in ten, but another choice of orbitals often changes a share by 10 to 60% of itself, and typically moves a centre by 0.1 eV, or by 0.3 for an early metal's d and 0.7 for a metal's p."}, "notes": ["Our DFT code projects the states on free atoms' orbitals, made orthogonal by Löwdin's method, and our own script averages over energy, so counts and shares are approximate.", "A shell's centre is the mean energy of the middle 80% of its filled states, over all its element's atoms, and its marks are the means around their 10% and 90% points. Its count includes its share of the bonds, so a formally empty shell has one too.", "Energies are from the valence-band top, and states are counted down to −12 eV, or −17 for Ti 3d, Sb 5s and Sb 5p. A shell may have gaps between its marks, so its centre is a mean and needn't be a level. Weight in a distant band can pull a mark far out, and the centre too.", "The shares of the highest filled and the lowest empty state are means over any states that are degenerate with them. Those within 0.3 eV can differ, since a flatter band nearby can outweigh that state.", "The rest of the states lies in shells that aren't named, such as most elements' outer s, or in no orbital, as between the atoms. Most metals' empty p shells aren't projected on, so their neighbours' counts and shares take in part of that weight.", "These states are calculated without spin–orbit coupling, which would split Os 5d and Sb 5p."], "caution": "The crystal's structure or ground state is in some doubt; see the notes after the results.", "values": {"filled_shells": {"Ti 3d": {"electrons_per_atom": 2.9, "centre_eV": -1.77, "lower_mark_eV": -4.7, "upper_mark_eV": -0.4}, "Ni 3d": {"electrons_per_atom": 8.9, "centre_eV": -2.4, "lower_mark_eV": -3.8, "upper_mark_eV": -1.6}, "Os 5d": {"electrons_per_atom": 7.3, "centre_eV": -2.42, "lower_mark_eV": -4.6, "upper_mark_eV": -0.9}, "Sb 5s": {"electrons_per_atom": 1.5, "centre_eV": -10.26, "lower_mark_eV": -11.1, "upper_mark_eV": -6.7}, "Sb 5p": {"electrons_per_atom": 3.7, "centre_eV": -3.79, "lower_mark_eV": -5.7, "upper_mark_eV": -0.9}}, "shares_within_0.3_eV_of_the_valence_band_top_percent": {"Ti 3d": 65, "Sb 5p": 13, "Os 5d": 13, "Ni 3d": 2, "the rest": 7}, "shares_within_0.3_eV_of_the_conduction_band_bottom_percent": {"Ti 3d": 63, "Ni 3d": 17, "Sb 5p": 10, "Os 5d": 6, "the rest": 3}, "shares_of_the_highest_filled_state_percent": {"Ti 3d": 70, "Sb 5p": 12, "Os 5d": 10, "Ni 3d": 1, "the rest": 7}, "shares_of_the_lowest_empty_state_percent": {"Ti 3d": 58, "Ni 3d": 23, "Sb 5p": 9, "Os 5d": 7, "the rest": 2}}, "structure": {"cell": {"a": 6.041, "c": 12.05}, "sites": [["Ti", "8d", 0.2536, 0.25, 0.125], ["Ni", "4a", 0, 0, 0], ["Os", "4b", 0, 0, 0.5], ["Sb", "8d", 0.7634, 0.25, 0.125]], "relaxed_in": "r²SCAN", "starting_structure": "a calculated one from the Open Quantum Materials Database"}, "ground_state": {"method": "r²SCAN", "program": "our DFT code", "energy_above_hull_meV_per_atom": 0, "magnetic_order": "none"}, "notes_on_the_results": {"notes": ["The remaining notes are on the crystal's structure and ground state.", "Without spin–orbit coupling, a narrow gap in r²SCAN of a compound of Sb, Te, Hg or Tl can be too wide as well as too narrow."]}, "run_times": {"this_property": ["Our DFT code, r²SCAN single point with density of states (12 atoms, 6×6×6 k-mesh, 10×10×10 k-mesh for the density of states): 41 s on 16 vCPUs (Intel Xeon)."]}}